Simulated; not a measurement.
{"formula": "V4Cr2Mn3", "space_group": "P-3m1", "property": "orbital make-up of the electronic states", "method": {"name": "r²SCAN, with Löwdin's projections of the states", "program": "our DFT code", "known_error": "In our tests on 61 crystals, our DFT code and VASP agreed within 0.05 eV on a centre and 1 point on a share nine times in ten, but another choice of orbitals often changes a share by 10 to 60% of itself, and typically moves a centre by 0.1 eV, or by 0.3 for an early metal's d and 0.7 for a metal's p."}, "notes": ["Our DFT code projects the states on free atoms' orbitals, made orthogonal by Löwdin's method, and our own script averages over energy, so counts and shares are approximate.", "A shell's centre is the mean energy of the middle 80% of its filled states, over all its element's atoms, and its marks are the means around their 10% and 90% points. Its count includes its share of the bonds, so a formally empty shell has one too.", "Energies are from the Fermi level, and states are counted down to −12 eV, or −17 for V 3d and Cr 3d. A shell may have gaps between its marks, so its centre is a mean and needn't be a level. Weight in a distant band can pull a mark far out, and the centre too.", "Densities of states are of both spins, and are converged to about 5%, except beside narrow peaks and in dips. Those at the Fermi level are averaged over about 0.1 eV, so beside a steep edge they take in its tail.", "The rest of the states lies in shells that aren't named, such as most elements' outer s, or in no orbital, as between the atoms. Most metals' empty p shells aren't projected on, so their neighbours' counts and shares take in part of that weight.", "The remaining notes are on the crystal's structure and ground state.", "r²SCAN puts the magnetic metals Cr, Fe and Co too low in energy beside many of their compounds, so one that has been made can seem unstable, most of all where that element is among its competing phases.", "r²SCAN can give a metal moments that are too large, or that the real one lacks, and can choose the wrong order.", "r²SCAN's large moments on V made several metals' volumes over 5% too large in our tests."], "structure": {"cell": {"a": 4.193, "c": 7.646}, "sites": [["V", "2c", 0, 0, 0.3343], ["V", "2d", "1/3", "2/3", 0.1104], ["Cr", "2d", "1/3", "2/3", 0.7771], ["Mn", "1a", 0, 0, 0], ["Mn", "2d", "1/3", "2/3", 0.4398]], "relaxed_in": "r²SCAN", "starting_structure": "a calculated one from the Alexandria database"}, "values": {"filled_shells": {"V 3d": {"electrons_per_atom": 3.9, "centre_eV": -1.76, "lower_mark_eV": -3.5, "upper_mark_eV": -0.5}, "Cr 3d": {"electrons_per_atom": 5.2, "centre_eV": -1.9, "lower_mark_eV": -3.5, "upper_mark_eV": -0.9}, "Mn 3d": {"electrons_per_atom": 5.7, "centre_eV": -2.61, "lower_mark_eV": -3.8, "upper_mark_eV": -1.0}}, "states_at_the_fermi_level_per_eV_per_atom": 0.42, "mean_states_per_eV_per_atom_in_ranges_from_the_fermi_level": {"−1.5 to 0 eV": 1.24, "−0.3 to 0 eV": 0.46, "0 to 0.3 eV": 0.37, "0 to 1.5 eV": 0.73}, "shares_at_the_fermi_level_percent": {"V 3d": 52, "Mn 3d": 18, "Cr 3d": 13, "the rest": 17}, "states_at_the_fermi_level_per_eV_per_atom_of_its_element": {"V 3d": 0.5, "Cr 3d": 0.25, "Mn 3d": 0.23}}, "ground_state": {"method": "r²SCAN", "program": "our DFT code", "energy_above_hull_meV_per_atom": 42, "magnetic_order": "antiferromagnetic"}, "notes_on_the_results": {"notes": ["Within 1.5 eV of the Fermi level the density of states, per eV and atom and averaged over about 0.1 eV, is highest (2.36) at the lower end of that range. Within 1.5 eV of the Fermi level it is lowest (0.31) at +0.25 eV."]}, "run_times": {"this_property": ["Our DFT code, r²SCAN single point with density of states (18 atoms, 300 k-points, 1,620-point k-mesh for the density of states, spin-polarised): 60 s on 16 vCPUs (Intel Xeon)."]}}